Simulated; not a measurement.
{"series": "A molecule parts over two of the surface's atoms (the proton's relay: none; the surface: bare In₀.₅Ga₀.₅As(110); the atoms to which its halves are drawn: In and As)", "what_changes": "the etchant", "about": "These values are gathered from the members' own records, and the series may have further members that aren't given here. A pair of members is compared in the methods that have both. The methods disagree on it if two put it in opposite orders, each by more than any stated margin, and it's otherwise too close to tell if one is within that margin. Signs are counted likewise. A percentage is null where the mean size is within the margin. Agreement between methods doesn't show that they're right.", "quantities": [{"quantity": "the adsorption energy, in eV", "methods_and_checks": ["Plane-wave PAW DFT on slabs in VASP 6.6.1, with no zero-point terms. A learned potential proposed the structures, r²SCAN+rVV10 converged them, and any other method is a single point on those. This sort of step hasn't been checked against measurements. Where 17 saddles from the same search were set against experiments, mostly for small molecules on silicon and metals, r²SCAN+rVV10's energy from the gas was off by 0.38 eV on average (70% of their mean size), and too low in 16. These checks, and any counts of repeated searches, are from calculations in our DFT code, another code. The quickest 26 of 28 steps that were searched afresh in both codes had the same sort of outcome, though in one a search found only a part of the path. Their r²SCAN+rVV10 barriers and other energies differed by a mean 0.018 eV (under 2%), and by at most 0.05 eV but for two reaction energies (0.13 and 0.28 eV), whose searches probably found different products. The other 2 weren't compared. RPBE has no dispersion term, so can put a state that dispersion binds, as it does a large adsorbed molecule, far too high. The methods' agreement is therefore also counted without it."], "members": [{"member": "HBr", "note": "Its own record lists a doubt.", "r²SCAN+rVV10": -0.42, "HSE06-D3(BJ)": -0.49, "rev-vdW-DF2": -0.37, "RPBE": 0.05}, {"member": "HCl", "note": "Its own record lists a doubt.", "r²SCAN+rVV10": -0.53, "HSE06-D3(BJ)": -0.54, "rev-vdW-DF2": -0.47, "RPBE": -0.06}, {"member": "HF", "note": "Its own record lists a doubt.", "r²SCAN+rVV10": -0.63, "HSE06-D3(BJ)": -0.55, "rev-vdW-DF2": -0.52, "RPBE": -0.26}], "agreement": {"margin": 0.03, "all methods but RPBE": {"on_each_member's_sign": {"agree": 3, "disagree": 0}, "on_each_pair's_order": {"agree": 2, "disagree": 0, "too_close_to_tell": 1}}, "all methods": {"on_each_member's_sign": {"agree": 2, "disagree": 1}, "on_each_pair's_order": {"agree": 2, "disagree": 0, "too_close_to_tell": 1}}, "HSE06-D3(BJ) against r²SCAN+rVV10": {"on_each_member's_sign": {"agree": 3, "disagree": 0}, "on_each_pair's_order": {"agree": 2, "disagree": 0, "too_close_to_tell": 1}, "mean_difference": 0.0, "mean_absolute_difference_as_percent_of_the_mean_size": 10.1, "mean_absolute_difference_in_changes_between_members_as_percent_of_their_mean_size": 71.4}, "rev-vdW-DF2 against r²SCAN+rVV10": {"on_each_member's_sign": {"agree": 3, "disagree": 0}, "on_each_pair's_order": {"agree": 3, "disagree": 0}, "mean_difference": 0.0733, "mean_absolute_difference_as_percent_of_the_mean_size": 13.9, "mean_absolute_difference_in_changes_between_members_as_percent_of_their_mean_size": 28.6}, "RPBE against r²SCAN+rVV10": {"on_each_member's_sign": {"agree": 2, "disagree": 1}, "on_each_pair's_order": {"agree": 3, "disagree": 0}, "mean_difference": 0.437, "mean_absolute_difference_as_percent_of_the_mean_size": 82.9, "mean_absolute_difference_in_changes_between_members_as_percent_of_their_mean_size": 47.6}}}, {"quantity": "the reaction energy, in eV", "methods_and_checks": ["Plane-wave PAW DFT on slabs in VASP 6.6.1, with no zero-point terms. A learned potential proposed the structures, r²SCAN+rVV10 converged them, and any other method is a single point on those. This sort of step hasn't been checked against measurements. Where 17 saddles from the same search were set against experiments, mostly for small molecules on silicon and metals, r²SCAN+rVV10's energy from the gas was off by 0.38 eV on average (70% of their mean size), and too low in 16. These checks, and any counts of repeated searches, are from calculations in our DFT code, another code. The quickest 26 of 28 steps that were searched afresh in both codes had the same sort of outcome, though in one a search found only a part of the path. Their r²SCAN+rVV10 barriers and other energies differed by a mean 0.018 eV (under 2%), and by at most 0.05 eV but for two reaction energies (0.13 and 0.28 eV), whose searches probably found different products. The other 2 weren't compared. RPBE has no dispersion term, so can put a state that dispersion binds, as it does a large adsorbed molecule, far too high. The methods' agreement is therefore also counted without it."], "members": [{"member": "HBr", "note": "Its own record lists a doubt. Its path ends as Br (on 1 In) + H (on 1 As). It's to the lowest product found, which is at another bond or site than the path. The path's own is -1.35 eV in r²SCAN+rVV10.", "r²SCAN+rVV10": -1.47, "HSE06-D3(BJ)": -1.56, "rev-vdW-DF2": -1.32, "RPBE": -0.87}, {"member": "HCl", "note": "Its own record lists a doubt. Its path ends as Cl (on 1 In) + H (on 1 As). It's to the lowest product found, which is at another bond or site than the path. The path's own is -1.14 eV in r²SCAN+rVV10.", "r²SCAN+rVV10": -1.25, "HSE06-D3(BJ)": -1.28, "rev-vdW-DF2": -1.1, "RPBE": -0.69}, {"member": "HF", "note": "Its own record lists a doubt. Its path ends as F (on 1 In) + H (on 1 As). It's to the lowest product found, which is at another bond or site than the path. The path's own is -0.54 eV in r²SCAN+rVV10.", "r²SCAN+rVV10": -0.67, "HSE06-D3(BJ)": -0.55, "rev-vdW-DF2": -0.55, "RPBE": -0.3}], "agreement": {"margin": 0.03, "all methods but RPBE": {"on_each_member's_sign": {"agree": 3, "disagree": 0}, "on_each_pair's_order": {"agree": 3, "disagree": 0}}, "all methods": {"on_each_member's_sign": {"agree": 3, "disagree": 0}, "on_each_pair's_order": {"agree": 3, "disagree": 0}}, "HSE06-D3(BJ) against r²SCAN+rVV10": {"on_each_member's_sign": {"agree": 3, "disagree": 0}, "on_each_pair's_order": {"agree": 3, "disagree": 0}, "mean_difference": 0.0, "mean_absolute_difference_as_percent_of_the_mean_size": 7.1, "mean_absolute_difference_in_changes_between_members_as_percent_of_their_mean_size": 26.3}, "rev-vdW-DF2 against r²SCAN+rVV10": {"on_each_member's_sign": {"agree": 3, "disagree": 0}, "on_each_pair's_order": {"agree": 3, "disagree": 0}, "mean_difference": 0.14, "mean_absolute_difference_as_percent_of_the_mean_size": 12.4, "mean_absolute_difference_in_changes_between_members_as_percent_of_their_mean_size": 3.7}, "RPBE against r²SCAN+rVV10": {"on_each_member's_sign": {"agree": 3, "disagree": 0}, "on_each_pair's_order": {"agree": 3, "disagree": 0}, "mean_difference": 0.51, "mean_absolute_difference_as_percent_of_the_mean_size": 45.1, "mean_absolute_difference_in_changes_between_members_as_percent_of_their_mean_size": 28.7}}}]}